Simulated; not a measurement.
{"material": "amorphous SiO₂/largely crystalline HfO₂ with an oxide layer of 75% Dy and 25% Rb", "family": "dipole layers between amorphous silica and largely crystalline hafnia", "design": {"dopant": "Rb", "codopant": "Dy", "share": 75}, "added_cations_1e14_per_cm2": {"Dy": 5.44, "Rb": 1.81}, "method": "Learned potentials made this structure. NEP89 quenched the two films, and PET-MAD relaxed them, and then, with every mass set to 25 u, melted the middle of the stack at 5000 K, held it at 3200 K for 4.5 ps, cooled it to 1400 K in 9 ps and then to 100 K, and relaxed it. r²SCAN in our DFT code at 500 eV (PAW, Γ point, dipole correction) then relaxed it for up to 12 steps, towards 0.12 eV/Å. Atoms tagged 0 stayed where the potentials put them, and those tagged 2 moved as one body. The undoped stacks' and crystalline oxides' values were calculated beforehand in our DFT code, with the same PAW files. A threshold shift is the vacuum step of a blank, which is the same stack with a layer of HfO₂, less this stack's. The learned potential is poor for open 4f shells, so it melted Y in place of Dy, and only the DFT relaxation tells the two apart. There Dy is trivalent, with its 4f electrons held in the core, so their levels are left out of the gap.", "check_against_measurements": "This method missed its check: for six elements, differences between mean shifts were 0.32 V off, where 0.25 was allowed and predicting no change gives 0.44. That supports a large change's direction, and not its size. The other quantities are unchecked. Measured with Dy alone, in other stacks: about −0.25 V from a 1 nm cap, of which an unknown share reached the interface (Van Elshocht et al., Journal of Vacuum Science and Technology B 27, 209, 2009). No measured shift was compared for Rb.", "limits": "There is no silicon channel, gate metal or fixed charge, and the layer was put at the interface by hand. The potentials have no explicit long-range electrostatics. PET-MAD's energies favour large dipoles more than r²SCAN's do, so it probably exaggerates differences between layers. The slab's free faces can set its gap. The melt's height is fixed by an assumed volume for each oxide, which the added thickness mostly repeats.", "note": "This is one small glass. Its step scatters from glass to glass by 0.6 to 1.2 V, depending on the layer, so only the mean of many is a prediction. A state's shares are as our DFT code divides it among the atoms, and another division would give other shares.", "caution": "Some of these results are doubtful; see the notes after them.", "zero_of_the_shifts": "The blank only adds HfO₂ to HfO₂, which should shift nothing, yet its vacuum step lies 0.26 ± 0.05 V from that of the stack with no layer, for an unknown cause. So the zero of these shifts is unsure by about that much, and those from the blank were mostly more negative than the measured ones.", "threshold_shift_of_all_cells_V": {"mean": -0.789, "standard_error": 0.092, "cells": 127, "mean_from_the_stack_with_no_layer": -0.521}, "r2SCAN": {"vacuum_step_hafnia_less_silica_eV": -0.06, "slab_gap_eV": 4.292, "highest_filled_state_shares": {"O": 0.95, "Si": 0.0, "Hf": 0.04, "Dy": 0.0, "Rb": 0.0}, "lowest_empty_state_shares": {"O": 0.69, "Si": 0.25, "Hf": 0.01, "Dy": 0.01, "Rb": 0.04}, "threshold_shift_V": -1.585, "largest_force_left_eV_per_angstrom": 0.759, "dopants": {"Dy": {"effective_coordination_number": 6.1, "oxygen_bond_angstrom": 2.303, "share_of_its_oxygens_on_Si": 0.33, "share_of_its_oxygens_on_Hf": 0.77}, "Rb": {"effective_coordination_number": 6.81, "oxygen_bond_angstrom": 3.069, "share_of_its_oxygens_on_Si": 0.93, "share_of_its_oxygens_on_Hf": 0.07}}, "Si_O_Si_bridges": 44, "oxygens_on_one_Si": 9, "O_O_bonds": 0}, "structure_from_the_learned_potentials": {"cell_angstrom": [10.5, 10.5, 29.0], "elements": "O O O O O O Si Si Si O O O Si O Si Si Si Si O O O O O Si O O O Si O O Si O O O Si O O O Si O O Si O O O O O Si Si O Si O O O O O Si O O Si O Si O Si Si Si O O Si O O O O Hf Hf O Hf Hf O O Hf O O O Hf O O O O O O O Hf O Hf O O O O O Hf Hf O O O Hf Hf Hf O Hf O Hf O O O Hf O Hf O O O O O Hf O O O O O Hf O O Hf O Hf O O O Hf O O Hf Hf O O Dy O Dy O Dy O Dy O Dy Rb O O Dy O O Rb O", "tags": "110011000000110100011000011101011011011011000001000010111000010101010111122221121222212121222121212221222112111121121212212111122212111111112212111111111111111111", "positions_angstrom": [[3.68, 6.029, 10.948], [4.342, 6.119, 13.62], [2.245, 6.961, 5.832], [9.739, 0.756, 5.045], [1.126, 1.449, 11.075], [7.7, 10.261, 9.45], [4.377, 3.445, 6.613], [8.325, 4.834, 6.393], [2.793, 5.748, 6.76], [3.972, 4.904, 5.981], [1.731, 2.239, 8.683], [9.006, 8.667, 5.373], [4.104, 9.284, 10.895], [5.801, 6.95, 19.708], [6.05, 4.673, 8.621], [8.571, 0.81, 10.411], [5.438, 9.182, 6.449], [8.047, 7.608, 6.17], [8.058, 1.578, 6.816], [3.81, 4.006, 18.151], [3.843, 8.248, 9.705], [2.16, 9.079, 7.582], [0.265, 2.458, 6.622], [9.608, 6.411, 8.404], [4.755, 3.789, 8.173], [6.75, 3.897, 9.814], [2.543, 8.901, 14.759], [1.163, 10.304, 11.118], [3.973, 8.956, 5.774], [8.686, 4.004, 11.528], [6.451, 1.424, 6.693], [7.435, 1.769, 11.078], [10.014, 1.016, 15.292], [10.213, 9.863, 7.252], [9.931, 4.949, 11.136], [0.501, 3.928, 10.362], [1.187, 9.284, 5.175], [5.601, 6.136, 9.19], [6.669, 9.943, 14.953], [9.506, 5.06, 7.506], [9.432, 6.036, 9.962], [3.676, 6.889, 12.4], [5.422, 9.258, 8.092], [1.712, 4.614, 7.232], [3.032, 2.526, 6.499], [6.487, 8.022, 6.043], [5.645, 2.652, 5.981], [4.088, 6.687, 9.489], [9.346, 2.083, 5.956], [3.34, 6.514, 8.072], [2.411, 8.58, 6.046], [6.914, 4.845, 7.24], [2.828, 10.205, 11.083], [8.411, 7.38, 7.779], [0.688, 9.523, 9.738], [9.59, 1.762, 9.502], [0.551, 2.374, 9.881], [0.404, 7.352, 8.175], [8.251, 6.157, 5.456], [1.647, 2.975, 7.254], [6.047, 0.08, 5.89], [1.49, 8.489, 13.647], [5.942, 1.275, 8.226], [7.238, 3.37, 11.291], [10.173, 9.781, 5.631], [6.119, 10.383, 9.061], [8.738, 3.546, 5.472], [5.312, 10.289, 10.463], [0.667, 8.96, 8.196], [6.222, 3.771, 12.449], [0.978, 9.733, 12.643], [2.145, 7.354, 12.662], [5.374, 3.595, 15.89], [2.112, 4.401, 22.423], [9.11, 4.395, 22.429], [0.361, 0.26, 22.131], [0.366, 6.985, 23.524], [7.307, 8.26, 19.87], [7.614, 6.4, 14.555], [7.364, 5.51, 22.144], [7.348, 7.549, 16.279], [7.364, 0.261, 22.138], [5.615, 5.841, 23.955], [0.345, 2.981, 21.94], [3.862, 1.732, 23.524], [7.356, 4.765, 18.408], [2.111, 0.592, 23.941], [0.489, 1.448, 17.942], [5.609, 3.029, 23.908], [8.904, 6.963, 19.834], [2.121, 8.285, 23.887], [3.88, 8.234, 21.936], [0.357, 1.733, 23.523], [2.278, 1.466, 19.81], [3.871, 6.987, 23.523], [2.104, 4.071, 20.219], [9.116, 8.282, 23.901], [0.704, 6.468, 18.97], [2.117, 5.845, 23.947], [2.104, 3.031, 23.89], [5.616, 9.646, 22.419], [9.287, 5.489, 18.558], [9.112, 0.587, 23.949], [3.865, 0.261, 22.129], [5.621, 8.283, 23.899], [5.021, 1.949, 16.843], [5.412, 5.378, 18.51], [5.615, 4.396, 22.432], [0.433, 9.354, 18.193], [3.818, 2.865, 19.849], [2.129, 9.152, 20.234], [9.905, 2.554, 16.449], [5.607, 0.586, 23.947], [9.078, 9.438, 20.247], [2.311, 6.12, 16.414], [7.36, 1.733, 23.531], [8.265, 2.095, 17.455], [9.112, 9.646, 22.422], [7.476, 8.814, 18.003], [9.119, 5.839, 23.953], [3.87, 2.982, 21.942], [6.032, 0.671, 15.772], [3.868, 5.509, 22.139], [2.1, 5.275, 18.111], [3.561, 9.116, 17.994], [5.652, 6.489, 16.808], [3.531, 6.476, 18.936], [9.103, 3.03, 23.907], [7.358, 2.98, 21.946], [2.114, 9.65, 22.416], [9.304, 4.145, 20.222], [0.362, 5.507, 22.138], [2.102, 0.151, 18.276], [3.193, 1.242, 17.025], [0.22, 8.202, 19.816], [8.128, 9.395, 15.63], [9.216, 1.531, 19.86], [5.428, 1.932, 18.836], [0.337, 2.671, 19.755], [5.611, 9.449, 20.307], [0.36, 8.232, 21.938], [7.368, 6.986, 23.53], [4.014, 8.254, 19.764], [7.37, 8.231, 21.941], [9.428, 10.496, 11.491], [5.978, 4.892, 14.338], [4.537, 8.302, 12.123], [9.806, 6.006, 14.587], [7.191, 10.209, 13.465], [7.446, 2.825, 19.594], [9.728, 4.046, 15.272], [3.754, 7.794, 16.116], [0.019, 8.132, 14.238], [9.404, 10.15, 13.827], [7.497, 7.978, 11.602], [10.341, 5.705, 12.45], [0.287, 4.015, 18.033], [9.044, 0.049, 18.076], [5.752, 8.623, 15.28], [9.041, 6.564, 16.856], [3.858, 2.706, 10.974], [5.461, 4.152, 20.293]]}, "structure_after_r2SCAN": {"cell_angstrom": [10.5, 10.5, 29.0], "elements": "O O O O O O Si Si Si O O O Si O Si Si Si Si O O O O O Si O O O Si O O Si O O O Si O O O Si O O Si O O O O O Si Si O Si O O O O O Si O O Si O Si O Si Si Si O O Si O O O O Hf Hf O Hf Hf O O Hf O O O Hf O O O O O O O Hf O Hf O O O O O Hf Hf O O O Hf Hf Hf O Hf O Hf O O O Hf O Hf O O O O O Hf O O O O O Hf O O Hf O Hf O O O Hf O O Hf Hf O O Dy O Dy O Dy O Dy O Dy Rb O O Dy O O Rb O", "tags": "110011000000110100011000011101011011011011000001000010111000010101010111122221121222212121222121212221222112111121121212212111122212111111112212111111111111111111", "positions_angstrom": [[3.507, 6.074, 10.941], [4.44, 6.022, 13.548], [2.245, 6.961, 5.832], [9.739, 0.756, 5.045], [1.07, 1.441, 11.067], [7.652, 10.227, 9.412], [4.377, 3.445, 6.613], [8.325, 4.834, 6.393], [2.793, 5.748, 6.76], [3.972, 4.904, 5.981], [1.731, 2.239, 8.683], [9.006, 8.667, 5.373], [4.015, 9.298, 10.89], [5.385, 6.374, 18.904], [6.05, 4.673, 8.621], [8.608, 0.76, 10.264], [5.438, 9.182, 6.449], [8.047, 7.608, 6.17], [8.058, 1.578, 6.816], [3.353, 3.474, 17.412], [3.835, 8.264, 9.68], [2.16, 9.079, 7.582], [0.265, 2.458, 6.622], [9.608, 6.411, 8.404], [4.755, 3.789, 8.173], [6.861, 3.856, 9.715], [2.031, 8.99, 15.116], [1.012, 10.281, 11.136], [3.973, 8.956, 5.774], [8.644, 4.107, 11.543], [6.451, 1.424, 6.693], [7.585, 1.744, 11.044], [9.641, 1.221, 14.269], [10.213, 9.863, 7.252], [9.961, 4.918, 11.093], [0.416, 3.878, 10.239], [1.187, 9.284, 5.175], [5.549, 6.088, 9.275], [6.33, 9.828, 14.376], [9.506, 5.06, 7.506], [9.455, 6.052, 9.967], [3.65, 6.844, 12.428], [5.422, 9.258, 8.092], [1.712, 4.614, 7.232], [3.032, 2.526, 6.499], [6.487, 8.022, 6.043], [5.645, 2.652, 5.981], [4.032, 6.694, 9.506], [9.346, 2.083, 5.956], [3.34, 6.514, 8.072], [2.411, 8.58, 6.046], [6.914, 4.845, 7.24], [2.726, 10.176, 11.136], [8.411, 7.38, 7.779], [0.73, 9.482, 9.714], [9.619, 1.679, 9.345], [0.538, 2.321, 9.833], [0.404, 7.352, 8.175], [8.251, 6.157, 5.456], [1.647, 2.975, 7.254], [6.047, 0.08, 5.89], [1.267, 8.485, 13.786], [5.942, 1.275, 8.226], [7.288, 3.33, 11.207], [10.173, 9.781, 5.631], [6.067, 10.388, 9.068], [8.738, 3.546, 5.472], [5.206, 10.328, 10.434], [0.667, 8.96, 8.196], [6.211, 3.676, 12.301], [0.883, 9.638, 12.648], [2.203, 7.32, 13.062], [5.283, 3.571, 15.793], [1.769, 3.819, 21.69], [8.766, 3.813, 21.696], [0.017, -0.323, 21.398], [0.023, 6.402, 22.791], [6.955, 7.59, 19.188], [7.653, 6.498, 13.999], [7.02, 4.928, 21.411], [7.159, 7.484, 15.707], [7.02, -0.321, 21.405], [5.272, 5.259, 23.222], [0.002, 2.399, 21.207], [3.519, 1.149, 22.791], [7.077, 4.307, 17.752], [1.767, 0.009, 23.208], [0.014, 1.014, 17.084], [5.266, 2.447, 23.175], [8.591, 6.394, 19.185], [1.778, 7.702, 23.154], [3.536, 7.651, 21.203], [0.014, 1.151, 22.79], [1.938, 0.908, 18.838], [3.527, 6.404, 22.79], [1.741, 3.532, 19.492], [8.773, 7.7, 23.168], [0.456, 5.931, 18.334], [1.773, 5.262, 23.214], [1.761, 2.449, 23.157], [5.273, 9.064, 21.686], [8.954, 5.014, 17.826], [8.769, 0.004, 23.216], [3.522, -0.321, 21.396], [5.277, 7.701, 23.166], [4.662, 1.711, 16.208], [5.111, 4.782, 17.576], [5.272, 3.813, 21.699], [0.1, 8.905, 17.478], [3.419, 2.342, 19.135], [1.793, 8.45, 19.563], [9.291, 2.295, 15.8], [5.264, 0.004, 23.214], [8.75, 8.879, 19.555], [1.506, 5.624, 15.535], [7.016, 1.15, 22.798], [7.776, 1.581, 16.826], [8.768, 9.063, 21.689], [7.082, 8.512, 17.474], [8.776, 5.257, 23.22], [3.527, 2.4, 21.21], [5.63, 0.692, 14.841], [3.524, 4.926, 21.406], [1.706, 4.81, 17.295], [3.34, 8.797, 17.365], [5.619, 6.171, 16.068], [3.276, 6.142, 17.582], [8.76, 2.447, 23.174], [7.015, 2.397, 21.213], [1.771, 9.068, 21.683], [9.006, 3.611, 19.462], [0.019, 4.925, 21.405], [1.761, -0.292, 17.142], [2.843, 1.011, 16.099], [-0.082, 7.708, 19.084], [7.776, 9.468, 15.209], [8.889, 1.039, 19.212], [5.023, 1.396, 18.118], [0.005, 2.144, 18.995], [5.26, 8.857, 19.603], [0.017, 7.65, 21.205], [7.025, 6.404, 22.797], [3.692, 7.752, 19.005], [7.026, 7.648, 21.208], [9.541, 10.383, 11.245], [6.28, 4.756, 14.213], [4.427, 8.284, 12.102], [9.906, 5.816, 14.49], [6.948, 9.849, 12.895], [7.085, 2.356, 18.914], [8.625, 4.037, 15.116], [3.536, 7.32, 15.619], [-0.248, 8.022, 14.119], [9.106, 9.922, 13.417], [7.266, 7.472, 11.405], [10.574, 5.526, 12.385], [-0.04, 3.55, 17.244], [8.69, -0.405, 17.555], [5.439, 8.552, 14.877], [8.815, 6.515, 16.44], [3.812, 2.54, 11.16], [5.088, 3.629, 19.49]]}, "notes_on_the_results": {"known_limit": "Where our DFT code holds a lanthanide's 4f shell in the core, it uses pslibrary's PAW files with an added f projector. That projector was set by agreement with VASP, so a repeat in VASP isn't wholly independent. "}, "run_times": ["melt and quench of 2 cells with the learned potential PET-MAD, 64 runs (162 atoms): 2,013 to 7,165 s each on 4 vCPUs (AMD EPYC, Intel Xeon).", "r²SCAN relaxation in our DFT code, 127 runs (162 atoms): 134 to 1,082 s each on 16 vCPUs (AMD EPYC, Intel Xeon).", "HSE06 single point in our DFT code, 4 runs (162 atoms): 441 to 840 s each on 16 vCPUs (AMD EPYC, Intel Xeon)."]}